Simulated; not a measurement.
{"formula": "Fe2(HPO3)3", "space_group": "P6_3/m", "property": "effective masses", "method": {"name": "r²SCAN+U without spin–orbit coupling or phonons, as the bare bands' conductivity masses, averaged over each edge's carriers at 300 K", "program": "The DFT code and BoltzTraP2 26.3.1"}, "notes": ["A carrier's mass is the harmonic mean over directions.", "The distance to the next band is the least at one k-point, among the states within 0.1 eV of the edge.", "The moments are held in their order, which a real crystal may have lost at 300 K. Another order, even of nearly the same energy, can halve or double a heavy mass.", "Values are capped at 50 mₑ. A heavier mass is only rough, and the interpolation's noise can make it far too light.", "These masses can depend strongly on the U, and with the same U two codes differed by a quarter in one of our tests. Real carriers in such a crystal may hop as small polarons, which are left out.", "Coordinates of k are in the reciprocal axes of the conventional cell.", "The remaining notes are on the crystal's structure and ground state.", "In our tests on oxides, the gap in r²SCAN with a U missed measured ones by 0.5 eV on average, and was about as often too wide as too narrow.", "r²SCAN+U can choose the wrong magnetic order, or give one to a crystal that really has none."], "caution": "Some of these results are doubtful; see the notes after them.", "values": {"electron_mass_mₑ": "over 50", "electron_masses_by_direction_mₑ": {"in the ab plane": "over 50", "along c": "over 50"}, "electron_density_of_states_mass_mₑ": 26, "effective_density_of_conduction_states_at_300_K_per_cm3": 3.4e+21, "conduction_bottom_at": "Γ", "distance_to_the_next_conduction_band_of_its_spin_eV": 0.0, "hole_mass_mₑ": 13, "hole_masses_by_direction_mₑ": {"in the ab plane": 18, "along c": 8.3}, "hole_density_of_states_mass_mₑ": 16, "effective_density_of_valence_states_at_300_K_per_cm3": 1.7e+21, "valence_top_at": "near k = (0.26, 0.37, 0.07)", "distance_to_the_next_valence_band_of_its_spin_eV": 0.0}, "structure": {"cell": {"a": 8.055, "c": 7.4}, "sites": [["Fe", "4f", "1/3", "2/3", 0.0483], ["H", "6h", 0.0244, 0.1824, 0.25], ["P", "6h", 0.3554, 0.0465, 0.25], ["O", "6h", 0.1282, 0.5139, 0.25], ["O", "12i", 0.1632, 0.7308, 0.5779]], "relaxed_in": "r²SCAN+U (U = 2.5 eV on Fe)", "starting_structure": "a measured one from the Crystallography Open Database"}, "ground_state": {"method": "r²SCAN+U", "program": "dft", "energy_above_hull_meV_per_atom": 65, "magnetic_order": "antiferromagnetic"}, "notes_on_the_results": {"notes": ["Electrons, whose edge lies at Γ: 74 mₑ in the ab plane and 190 along c, with a harmonic mean of 93. Their density-of-states mass, with all bands and valleys, is 26.4 mₑ. At the edge's own wavevector, the next band of its spin lies 0.10 eV higher. Among the states within 0.1 eV of the edge, that vertical distance falls to zero.", "Two bands of one spin meet at the valence top, to within 5 meV.", "A check of the slopes at some points suggests that the interpolation makes the electrons about 12% too heavy."], "on_the_method": {"known_error": "We have no test on magnets or on bands as narrow as its electrons' and holes', whose masses depend strongly on the functional and the U, and whose real carriers often hop as small polarons."}}, "run_times": {"this_property": ["r²SCAN+U single point with band energies, 5 runs (34 atoms, 5×5×5 k-mesh, spin-polarised): from 19 s (bands at 1 k-point) to 91 s (bands at 320 k-points) on 16 vCPUs (AMD EPYC), summing to 4.2 min.", "BoltzTraP2, band interpolation and Boltzmann transport (34 atoms, 24 bands, 150 irreducible k-points): 7 s on 4 vCPUs (AMD EPYC).", "Together these used 68 vCPU-minutes."]}}